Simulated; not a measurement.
{"formula": "BaCu2SnS4", "space_group": "P3_121", "property": "a calculation that gave no result", "of": {"calculation": "the electrons' response", "settings": {"functional": "hse06"}}, "method": {"name": "the electrons' response in HSE06, for the crystal as relaxed in r²SCAN", "program": "dft"}, "notes": ["The remaining notes are on the crystal's structure and ground state.", "r²SCAN puts Cu's and Ag's filled d levels too high, so such a compound's gap is typically 0.6 to 1.1 eV too narrow, and can close."], "structure": {"cell": {"a": 6.389, "c": 15.718}, "sites": [["Ba", "3a", 0.4261, 0, "1/3"], ["Cu", "6c", 0.0635, 0.4321, 0.4214], ["Sn", "3b", 0.2945, 0, "5/6"], ["S", "6c", 0.0601, 0.5582, 0.0469], ["S", "6c", 0.1124, 0.7653, 0.502]], "relaxed_in": "r²SCAN", "starting_structure": "a calculated one from the Materials Project"}, "ground_state": {"method": "r²SCAN", "program": "dft", "energy_above_hull_meV_per_atom": 0, "magnetic_order": "none"}, "notes_on_the_results": {"notes": ["It was stopped before it finished."]}, "run_times": {"this_calculation": ["HSE06 single point (24 atoms, 36 k-points): 79 s on 16 vCPUs (AMD EPYC).", "HSE06 DFPT permittivity and Born charges with their ground state, unfinished (24 atoms, 36 k-points): 10 h on 32 vCPUs (AMD EPYC).", "Together these used 320 vCPU-hours."]}}